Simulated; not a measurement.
{"material": "amorphous Si₃₃Ge₃₂Te₃₅", "nominal_atomic_percent": {"Ge": 32.0, "Si": 33.0, "Te": 35.0}, "how_its_cells_were_made": "A learned potential (a NEP) cooled 6 melts of about 100 atoms (starting temperature 1200 K) at 0.7 K/ps, under 0.3 GPa, and another, PET-MAD, annealed them. VASP, in r²SCAN+rVV10 without spin, then relaxed each glass's atoms and volume at 0 K. The melts were cooled under a load, which was chosen to bring six trial glasses near their measured densities. So fast a quench leaves more disorder than a real glass has, and the composition may really crystallise or unmix.", "cell": "Number 5 of 6. One cell's values scatter about the glass's.", "atoms_in_the_cell": {"Ge": 32, "Si": 33, "Te": 35}, "structure": {"method": "A learned potential's quench, last relaxed in r²SCAN+rVV10 by our DFT code.", "cubic_cell_side_angstrom": 14.146, "positions_angstrom": {"Ge": [[1.8, 1.24, 10.49], [1.36, 6.17, 1.0], [1.22, 5.14, 8.98], [5.54, 8.96, 5.61], [11.82, 0.74, 1.72], [0.48, 0.53, 7.45], [6.93, 8.53, 3.49], [2.25, 4.9, 11.18], [13.36, 2.29, 3.11], [13.65, 10.87, 7.52], [6.77, 10.54, 7.06], [4.54, 0.05, 8.47], [1.2, 0.55, 3.07], [7.01, 2.35, 3.47], [5.8, 0.62, 12.05], [11.48, 12.74, 2.89], [8.72, 5.73, 11.12], [7.88, 7.16, 7.57], [10.17, 9.95, 5.43], [9.25, 5.45, 8.7], [7.93, 9.25, 8.84], [10.65, 6.39, 12.43], [10.32, 8.86, 9.78], [3.66, 1.07, 3.74], [2.58, 1.68, 8.09], [1.2, 8.54, 2.36], [11.45, 9.31, 1.07], [13.46, 3.73, 12.66], [13.64, 8.51, 6.5], [3.82, 14.05, 10.85], [2.72, 4.07, 7.21], [5.1, 11.82, 8.35]], "Si": [[10.59, 4.94, 0.18], [4.45, 7.33, 9.31], [9.8, 3.22, 8.04], [5.43, 5.95, 12.66], [7.09, 7.37, 11.88], [2.99, 11.36, 4.02], [14.01, 0.03, 9.72], [6.07, 8.83, 10.32], [12.06, 3.11, 8.7], [12.07, 1.31, 10.18], [5.06, 2.1, 13.84], [13.96, 12.84, 6.12], [8.52, 1.53, 9.09], [13.3, 2.41, 6.84], [12.97, 5.2, 9.3], [0.93, 12.49, 4.07], [1.55, 2.91, 12.19], [9.89, 2.86, 13.44], [8.02, 3.71, 12.29], [1.77, 6.56, 12.82], [5.46, 11.11, 10.71], [11.91, 1.78, 5.08], [13.34, 11.29, 3.08], [4.49, 5.36, 10.63], [11.82, 1.99, 12.39], [12.77, 5.78, 11.53], [3.27, 9.73, 5.62], [7.06, 2.23, 10.78], [12.48, 9.55, 4.52], [6.96, 4.43, 2.03], [6.3, 4.14, 13.91], [10.26, 8.61, 13.25], [2.71, 2.26, 14.09]], "Te": [[13.08, 4.65, 0.95], [9.24, 1.31, 1.17], [10.57, 10.63, 11.84], [9.71, 11.08, 1.93], [1.99, 14.06, 0.66], [2.66, 3.99, 1.82], [2.7, 10.83, 7.83], [12.43, 13.97, 13.48], [11.41, 13.4, 5.54], [13.75, 11.7, 10.06], [10.15, 13.89, 9.77], [8.15, 11.63, 5.11], [0.54, 4.09, 5.58], [7.86, 8.44, 14.04], [3.45, 10.17, 1.87], [1.78, 7.76, 5.06], [10.91, 10.72, 7.87], [4.76, 3.03, 4.98], [3.89, 7.84, 13.38], [5.57, 6.23, 3.2], [13.94, 7.97, 12.14], [12.16, 7.6, 2.97], [7.15, 12.47, 12.12], [3.21, 11.63, 11.66], [5.57, 3.57, 9.19], [9.76, 3.08, 5.48], [9.0, 7.53, 5.18], [6.94, 0.54, 7.4], [4.65, 13.04, 4.87], [5.37, 6.6, 6.95], [1.97, 7.71, 8.9], [13.66, 10.65, 0.66], [5.51, 0.69, 1.78], [9.31, 5.46, 2.25], [11.52, 6.57, 7.74]]}}, "density": {"method": "The volume that VASP's r²SCAN+rVV10 gave after the learned potential's quench.", "known_error": "It was about 4% under the measured density in 32 chalcogenide glasses and films.", "g_per_cm3": 4.53}, "thermal_conductivity": {"method": "Calculated by the harmonic theory of Allen and Feldman, in r²SCAN+rVV10 without spin, by our plane-wave PAW DFT code. That relaxed the cell's atoms again at its volume, to 0.003 eV/Å, and found its force constants by perturbation theory, at 300 eV and Γ. They were interpolated to 4×4×4 wavevectors, with the long-ranged forces of the Born charges. A mode's diffusivity sums its couplings to the others by the heat flux, and we gave that sum's delta function a Gaussian's standard deviation of 0.51 meV, which is four spacings of the lower half of the modes. The modes have Bose–Einstein statistics, and the structure is frozen at every temperature. Anharmonicity, the long free paths of sound waves, any electrons' heat and a film's interfaces are left out.", "known_error": "It usually reads low, and it failed its check on changes. For about 35 chalcogenide glasses and films at room temperature, it gave a median of about 0.75 of the measured value, and 0.6 to 1.15 for eight in ten. Most bulk selenides read about 0.7, as did Ge₂Sb₂Te₅, the best-measured film, while one laboratory's films and two Te-rich glasses mostly read high. It followed the changes among bulk Ge–Ga–Se glasses, but among like tellurides it did worse than assuming none. Other temperatures are unchecked, and many such glasses soften or crystallise below 600 K.", "at_300_k_w_per_m_k": 0.169, "along_x_y_and_z_at_300_k_w_per_m_k": [0.193, 0.157, 0.157], "by_temperature_w_per_m_k": {"100 K": 0.148, "150 K": 0.159, "200 K": 0.165, "250 K": 0.167, "300 K": 0.169, "400 K": 0.171, "500 K": 0.172, "600 K": 0.172}}, "dielectric_response": {"method": "Perturbation theory in r²SCAN+rVV10 by our DFT code, on one shifted k-point, with the ions' part from the harmonic modes at Γ. One soft mode can dominate that part in a cell.", "known_error": "These weren't checked against measurements, and defect levels in a quenched cell's gap can inflate them. In 99 chalcogenide cells the electronic constant was a median 6% above that of a method in VASP, and the static one 9%. In this cell, the program warned that the k-points may be too few for this response.", "electronic_dielectric_constant": 13.9, "static_dielectric_constant": 17.3, "mean_born_charges_e": {"Ge": 0.82, "Si": 0.67, "Te": -1.39}}, "run_times": ["r²SCAN+rVV10 relaxation, perturbation theory with a field and Allen–Feldman sums in our DFT code (100 atoms): 755 s on 16 vCPUs (AMD EPYC)."]}